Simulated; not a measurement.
{"formula": "Na3Ag2IrO6", "space_group": "C2/m", "property": "electric field gradients and quadrupole couplings", "method": {"name": "r²SCAN", "program": "dft", "known_error": "These runs use the DFT code's usual PAW data, as the ground state did."}, "notes": ["The gradients are for atoms at rest. Vzz is the tensor's principal value of largest size. A coupling is the size of eQVzz/h, for the isotope's tabulated quadrupole moment Q (Stone, IAEA, INDC(NDS)-0833, 2021). A site's number counts its element's sites in the structure's order.", "Spin–orbit coupling is left out, which can move the gradients at and beside Ir. In our tests it moved some heavy elements' by next to nothing, and Bi's in Bi₂Se₃ by over half.", "The gradients are those of the magnetic state, whose order, uneven filling of the orbitals or slight distortion can give a site a gradient or an asymmetry that the structure's symmetry forbids. Where it makes a site's atoms differ, the largest is given. An NQR line leaves out the hyperfine field of that order, which would split it.", "The gradient at Ir depends on how its open d shell is filled, which spin–orbit coupling, left out here, can change. In our tests on four salts of Fe with nearly degenerate d orbitals, the splittings were mostly 1.6 to 3 times too large.", "The remaining notes are on the crystal's structure and ground state.", "Without a U, r²SCAN can turn an insulating oxide or halide with moments into a metal.", "The magnetic orders were compared without spin–orbit coupling, which is strong on Ir, and can change which is lowest.", "r²SCAN can give a metal moments that are too large, or that the real one lacks, and can choose the wrong order."], "caution": "Some of these results are doubtful; see the notes after them.", "structure": {"cell": {"a": 6.034, "b": 9.614, "c": 5.678, "beta": 114.71}, "sites": [["Na", "2a", 0, 0, 0], ["Na", "4g", 0, 0.3268, 0], ["Ag", "4h", 0, 0.1666, 0.5], ["Ir", "2d", 0, 0.5, 0.5], ["O", "4i", 0.2899, 0, 0.6837], ["O", "8j", 0.2029, 0.3564, 0.7306]], "relaxed_in": "r²SCAN", "starting_structure": "a calculated one, made by putting other elements into a structure from the Materials Project or the Crystallography Open Database and relaxing it with the learned potential PET-OMat"}, "values": {"sites": {"Na1": {"Vzz_1e21_V_per_m2": 2.65, "asymmetry": 0.63, "isotope": "23Na", "quadrupole_coupling_size_MHz": 6.68, "highest_NQR_line_MHz": 3.55}, "Na2": {"Vzz_1e21_V_per_m2": -0.97, "asymmetry": 0.08, "isotope": "23Na", "quadrupole_coupling_size_MHz": 2.45, "highest_NQR_line_MHz": 1.23}, "Ag": {"Vzz_1e21_V_per_m2": 4.69, "asymmetry": 0.49}, "Ir": {"Vzz_1e21_V_per_m2": 1.99, "asymmetry": 0.11, "Vzz_axis": "at 64° to its shortest bond (to O)", "isotope": "191Ir", "quadrupole_coupling_size_MHz": 39.3, "highest_NQR_line_MHz": 19.7}, "O1": {"Vzz_1e21_V_per_m2": 6.38, "asymmetry": 0.27, "isotope": "17O", "quadrupole_coupling_size_MHz": 3.95, "highest_NQR_line_MHz": 1.17}, "O2": {"Vzz_1e21_V_per_m2": 5.76, "asymmetry": 1.0, "isotope": "17O", "quadrupole_coupling_size_MHz": 3.56, "highest_NQR_line_MHz": 0.943}}}, "ground_state": {"method": "r²SCAN", "program": "dft", "energy_above_hull_meV_per_atom": 56, "magnetic_order": "antiferromagnetic"}, "notes_on_the_results": {"notes": ["By Löwdin's projections in the DFT code, Ir's d orbitals hold 6.59 electrons, and dxy + dx²−y² − (dxz + dyz)/2 − dz² is +0.02, with z along the axis of Vzz. These counts move charge from anions to cations, so they compare only between sites with like neighbours, and to about 0.03 electron. A positive imbalance makes Vzz more positive, but uneven p orbitals, which aren't counted, often outweigh it.", "The gradient at Ir is less sure than the known error says.", "At Na1, Na2, Ag, O1 and O2, a coarser mesh of k-points may change the gradient by up to a quarter, or by 0.04 × 10²¹ V/m² where it is small.", "Where the asymmetry is near 1, Vzz's sign and axis say little."]}, "run_times": {"this_property": ["r²SCAN single point with electric field gradients (24 atoms, 700 k-points, spin-polarised): 2.3 min on 16 vCPUs (Intel Xeon).", "r²SCAN single point with electric field gradients on a coarser k-mesh as a check (24 atoms, 300 k-points, spin-polarised): 1.7 min on 16 vCPUs (Intel Xeon).", "r²SCAN single point (24 atoms, 300 k-points, spin-polarised): 2.1 min on 16 vCPUs (Intel Xeon).", "Together these used 97 vCPU-minutes."]}}